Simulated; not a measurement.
{"formula": "Y2ScSi2", "space_group": "P4/mbm", "property": "optical response and colour of a metal", "method": {"name": "r²SCAN", "program": "dft", "known_error": "In our tests on 21 metals, its reflectance near 633 nm missed the measured one by 4 percentage points in the median, but by 19 to 28 in copper, TiN and AuAl₂, and in an earlier test by 38 in VN."}, "notes": ["The spectrum is that of independent particles, without local fields or spin–orbit coupling. The free electrons' damping isn't calculated, but taken as 0.1 eV. The transitions between bands are smeared by 0.1 eV, and their lifetimes, which would smooth peaks and dips, are left out.", "A reflectance is a flat surface's at normal incidence, and the colour is that of its mirror reflection in daylight. They and ε are means over polarisations. The film is free-standing and has that mean ε, and the sunlight is AM1.5G. The sphere is far smaller than the wavelength, and a value for a range is a mean over photon energy. The dip is the lowest clear local minimum from 390 to 750 nm, and its place is only rough.", "These are the figures of the magnetic order that is given, and can change much with that order. The plasma energy and colour can be far off if the moments are false.", "The lowest plasmon is taken as the first energy at which ε₁ rises through zero with an ε₂ under 2, or under 5 if that zero is sharp. The strongest peak of energy loss can lie far higher. Over 8 eV ε₁ often grazes zero, so the plasmon can be many eV wide, and another zero could have counted. Its energy hasn't been tested against measurement."], "caution": "The crystal's structure or ground state is in some doubt; see the notes after the results.", "values": {"unscreened_plasma_energy_of_free_electrons_eV": 2.44, "least_unscreened_plasma_energy_over_polarisations_eV": 2.13, "polarisation_of_plasmon_and_onset": "across c", "lowest_plasmon_eV": 14.83, "interband_onset_eV": null, "reflectance_percent": {"450 nm": 48, "550 nm": 46, "633 nm": 46, "650 nm": 45}, "permittivity_at_633_nm": {"ε1": 7.1, "ε2": 16}, "dip_in_reflectance": {"wavelength_nm": 670, "reflectance_percent": 44}, "interband_ε2": {"0.5 eV": 22, "0.75 eV": 17, "1 eV": 18, "1.25 eV": 25, "1.5 eV": 20, "2 eV": 17, "3 eV": 12, "5 eV": 9.3}, "colour_CIELAB": {"L*": 74, "a*": 0, "b*": -2, "C*": 2}, "sunlight_absorbed_by_an_opaque_piece_percent": 52, "daylight_through_a_10_nm_film_percent": 27, "width_of_hyperbolic_range_eV": 0.0, "absorption_of_a_small_sphere_in_water_um2_per_um3": {"400 to 700 nm": 15, "700 to 1350 nm": 5.1}, "mean_interband_ε2_from_800_to_2500_nm": 20}, "structure": {"cell": {"a": 7.253, "c": 4.243}, "sites": [["Y", "4g", 0.176, 0.676, 0], ["Sc", "2b", 0, 0, 0.5], ["Si", "4h", 0.3797, 0.8797, 0.5]], "relaxed_in": "r²SCAN", "starting_structure": "a calculated one from the Open Quantum Materials Database"}, "ground_state": {"method": "r²SCAN", "program": "dft", "energy_above_hull_meV_per_atom": 0, "magnetic_order": "ferromagnetic", "kind_of_order_is_decided_in_this_method": false}, "notes_on_the_results": {"notes": ["The free electrons' plasma energy is 2.44 eV (2.6 across c and 2.1 along c). The plasmon is given for light polarised across c, where the crystal conducts best. That polarisation's ε₁ first rises through zero at 0.55 eV, but with an ε₂ of 27 that is too damped to count as a plasmon. The lowest zero that is sharp, or has little loss, is the plasmon at 14.83 eV.", "Up to 8 eV, the mean ε₂ of the transitions between bands has a local peak of 25 at 1.3 eV. For light polarised across c, the ε₂ of the transitions between bands is already over 1 at 0.3 eV, the lowest energy that is looked at, so no onset is given. A clear window, in which it stays under 1 just above the plasmon, is looked for only where the plasmon lies under 5 eV.", "At 633 nm, depending on the polarisation, it reflects 45% across c and 47% along c, a contrast of 2 points.", "The absorption of a small sphere of it in water has no strong, clear peak between 0.5 and 5 eV, but rises to 47 μm² per μm³ by 5 eV. The sphere's plasmon needs ε₁ near −3.5 and a small ε₂.", "From 3.16 eV to 3.69 eV, ε₁ is negative for one polarisation and positive for another, and that is the widest of several such stretches. But to count as hyperbolic it has to be larger in size than ε₂ in both, and no such range is 0.05 eV wide. Within that stretch it comes nearest at 3.52 eV, where ε is 1.8 + 9.5i across c and −0.77 + 10i along c.", "The remaining notes are on the crystal's structure and ground state.", "The magnetic order is undecided, since a rougher run with opposed spins, which are slight within the atomic spheres, ended near or below parallel spins and wasn't followed up. DFT often gives a metal weak moments that the real one lacks, so this one's may not be real."]}, "run_times": {"this_property": ["r²SCAN single point with independent-particle optics (10 atoms, 384 k-points, 94 empty bands, spin-polarised): 15 min on 16 vCPUs (AMD EPYC)."]}}